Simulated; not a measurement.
{"formula": "TaNiSe3", "space_group": "Ama2", "property": "relaxed structure and formation energy", "method": {"name": "r²SCAN+rVV10", "program": "dft", "known_error": "On layered crystals in our tests, it missed measured formation enthalpies by 0.08 eV per atom and volumes by 1.9% on average. Its competing phases and elements may have used any of our builds. Put on one zero, their energies agreed within 0.13 meV per atom in nine of ten, but about one magnetic run in fifty ended in another state."}, "notes": ["A learned potential took the relaxation's first steps, and DFT finished it. No distortion of lower symmetry was looked for, except any that an order of spins or orbitals brings, so the crystal may be unstable against one.", "The values with spin–orbit coupling rest on a further run, with no atom moved. All the others leave it out.", "The hull is built from a list of measured and predicted phases of these elements, in the same method. Most of those were relaxed by a learned potential and then loosely by DFT, which in a few left the potential's cell as it was.", "In our tests the cohesive energies of 22 transition metals missed by 0.4 eV per atom on average, and a compound carries its elements' errors in proportion.", "The states at the Fermi level are averaged over about 0.1 eV.", "A label such as Se1 counts that element's sites, in the structure's order.", "The formation energy is relative to ferromagnetic fcc Ni, bcc Ta and trigonal Se.", "Our list of phases has no other structure of this formula, so none was compared."], "structure": {"cell": {"a": 3.49, "b": 21.602, "c": 5.964}, "sites": [["Ni", "4b", 0.25, 0.1319, 0], ["Ta", "4b", 0.25, 0.3359, 0.1672], ["Se", "4b", 0.25, 0.122, 0.3912], ["Se", "4b", 0.25, 0.2327, 0.8649], ["Se", "4b", 0.25, 0.4312, 0.3978]], "relaxed_in": "r²SCAN+rVV10", "before_relaxation": {"source": "a calculated one from the Alexandria database", "space_group": "Ama2", "cell": {"a": 3.514, "b": 22.639, "c": 6.052}, "sites": [["Ni", "4b", 0.25, 0.1343, 0], ["Ta", "4b", 0.25, 0.3329, 0.1682], ["Se", "4b", 0.25, 0.1291, 0.3901], ["Se", "4b", 0.25, 0.2323, 0.8682], ["Se", "4b", 0.25, 0.4261, 0.3904]]}}, "values": {"formation_energy_eV_per_atom": -0.639, "energy_above_hull_meV_per_atom": 102, "cohesive_energy_eV_per_atom": 4.91, "band_gap_eV": 0.0, "states_at_fermi_level_per_eV_per_atom": 0.49, "unenhanced_sommerfeld_coefficient_mJ_per_K2_per_mol_of_atoms": 1.16, "density_g_per_cm3": 7.04, "volume_Å3_per_atom": 22.48, "magnetic_order": "none", "list_of_orders": [{"order": "parallel spins", "energy_meV_per_magnetic_atom": -1.4}, {"order": "no moments", "energy_meV_per_magnetic_atom": 0}], "formation_energy_with_spin_orbit_eV_per_atom": -0.637, "band_gap_with_spin_orbit_eV": 0.0, "states_at_fermi_level_with_spin_orbit_per_eV_per_atom": 0.49, "dimensions_of_bonding": 2, "is_polar": true, "nearest_neighbours_Å": {"Ni–Se": 2.3, "Ta–Se": 2.48}, "neighbours": {"Ni": "4 Se (2 at 2.30, 1 at 2.32 and 1 at 2.34 Å) and 2 Ta at 2.73 Å [NiSe₄ tetrahedron, angles 99 to 118°]", "Ta": "6 Se (1 at 2.48, 4 at 2.57 and 1 at 2.87 Å) and 2 Ni at 2.73 Å [TaSe₆ octahedron, uneven bonds, angles 81 to 103°]", "Se1": "1 Ni at 2.34 Å and 2 Ta at 2.57 Å", "Se2": "1 Ni at 2.32 Å and 3 Ta (2 at 2.57 and 1 at 2.87 Å)", "Se3": "2 Ni at 2.30 Å and 1 Ta at 2.48 Å"}, "shortest_distances_of_other_pairs_Å": {"Ni–Ni": 3.49, "Ta–Ta": 3.49}, "lowest_mixture_of_other_formulas": [{"formula": "Ta2NiSe5", "space_group": "Cmcm", "share_of_atoms": 0.533, "formation_energy_eV_per_atom": -0.833, "structure_is_from": "the Materials Project"}, {"formula": "Ta2Ni3Se8", "space_group": "Pbam", "share_of_atoms": 0.433, "formation_energy_eV_per_atom": -0.685, "structure_is_from": "the Materials Project"}, {"formula": "Ni", "share_of_atoms": 0.033}], "energy_above_that_mixture_meV_per_atom": 102}, "notes_on_the_results": {"notes": ["Through its 4 Se, Ni shares edges with 2 Ta, and corners with 2 Ni (Ni–Se–Ni 99°) and 3 Ta. Through its 6 Se, Ta shares edges with 2 Ni and 2 Ta, and corners with 3 Ni and 4 Ta (Ta–Se–Ta 137°).", "The strongest bonds, judged by their lengths, form layers, and the shortest contact between those is Se–Se at 3.45 Å.", "This is the lowest state found from seven collinear starts. The list's distances and energies, per Ni, are from rougher runs with fewer k-points, on the structure relaxed from parallel spins. With the two compared states relaxed and with the full k-points, the lowest of them loses its moments."]}, "run_times": {"relaxation_and_ground_state": ["The learned potential PET-OMat, first guess at the structure, which DFT may not use (10 atoms): 9 s on 4 vCPUs (AMD EPYC).", "r²SCAN+rVV10 single point, 2 runs (10 atoms): 15 s (144 k-points, light settings) and 37 s (40 k-points, spin-polarised) on 4 vCPUs (Intel Xeon).", "r²SCAN+rVV10 single point, 8 runs (spin-polarised, light settings): from 9 s (10 atoms, 144 k-points) to 78 s (20 atoms, 72 k-points) on 16 vCPUs (AMD EPYC), summing to 4.2 min.", "r²SCAN+rVV10 relaxation, 6 runs (10 atoms): from 12 s (378 k-points, 2 steps) to 67 s (160 k-points, spin-polarised, 10 steps) on 16 vCPUs, summing to 3.4 min.", "r²SCAN+rVV10 single point with band energies (10 atoms, 192 k-points, bands at 168 k-points): 29 s on 16 vCPUs (Intel Xeon).", "r²SCAN+rVV10 single point with density of states (10 atoms, 84 k-points, 672-point k-mesh for the density of states): 13 s on 16 vCPUs (AMD EPYC).", "r²SCAN+rVV10+SOC single point with density of states (10 atoms, 84 k-points, 672-point k-mesh for the density of states): 52 s on 16 vCPUs (Intel Xeon).", "Together these used 2.5 vCPU-hours."]}}